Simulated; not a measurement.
{"formula": "Cr2Fe3Ge2", "space_group": "R3m", "property": "band gap", "method": {"name": "HSE06, without phonons or spin–orbit coupling", "program": "dft", "known_error": "In our tests HSE06 closed several narrow gaps, of up to 0.3 eV, and an optical one of 0.75 eV. A zero can also be false where the real crystal has a lower symmetry."}, "notes": ["The remaining notes are on the crystal's structure and ground state.", "r²SCAN puts the magnetic metals Cr, Fe and Co too low in energy beside many of their compounds, so one that has been made can seem unstable, most of all where that element is among its competing phases.", "r²SCAN can give a metal moments that are too large, or that the real one lacks, and can choose the wrong order."], "caution": "The crystal's structure or ground state is in some doubt; see the notes after the results.", "values": {"band_gap_eV": 0.0}, "structure": {"cell": {"a": 4.092, "c": 19.329}, "sites": [["Cr", "3a", 0, 0, 0], ["Cr", "3a", 0, 0, 0.4382], ["Fe", "3a", 0, 0, 0.1406], ["Fe", "3a", 0, 0, 0.5716], ["Fe", "3a", 0, 0, 0.8602], ["Ge", "3a", 0, 0, 0.2665], ["Ge", "3a", 0, 0, 0.7252]], "relaxed_in": "r²SCAN", "starting_structure": "a calculated one from the Open Quantum Materials Database"}, "ground_state": {"method": "r²SCAN", "program": "dft", "energy_above_hull_meV_per_atom": 83, "band_gap_eV": 0.0, "magnetic_order": "ferrimagnetic", "kind_of_order_is_decided_in_this_method": false}, "notes_on_the_results": {"notes": ["It isn't counted as a half-metal in HSE06: the minority spin has a gap of 0.35 eV, but the Fermi level lies at or beyond its lower edge.", "The remaining notes are on the crystal's structure and ground state.", "The crystal's relaxation moved far from the starting structure.", "The magnetic order is undecided, since the lowest states are too close to rank with confidence."]}, "run_times": {"this_property": ["HSE06 single point with band energies (7 atoms, 196 k-points, bands at 7 k-points, spin-polarised): 89 s on 16 vCPUs (AMD EPYC).", "HSE06 single point (7 atoms, 196 k-points, spin-polarised): 39 s on 16 vCPUs (AMD EPYC).", "Together these used 34 vCPU-minutes."]}}